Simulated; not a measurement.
{"material": "amorphous HfAl₂O₅", "defect": "interstitial C", "method": "These results are calculated by density functional theory, in the hybrid HSE06 unless a key names another functional. The film is modelled by 6 periodic cells, with no surface, which were chosen from 8 for a low energy and a wide gap. First the learned potential PET-MAD-S 1.6 quenched them from the melt at about 70 K/ps, with springs to keep hot anions from pairing. r²SCAN then aged each by keeping whichever of over 100 local disturbances lowered it, and r²SCAN+rVV10 relaxed it to zero stress. Plain r²SCAN then relaxed its atoms once more. Each site is a random hollow of a cell. The film only relaxes about the defect, and isn't melted or annealed with it, so an impurity that was there during growth may be bonded otherwise. The search can move the defect by a bond or more, and to another place at each charge. Our plane-wave PAW DFT code relaxed each charge at fixed volume and spin, first in r²SCAN (500 eV) from distorted starts and from the neighbouring charges' structures, and then in HSE06 (450 eV) from the best of those, at the k-point (¼, ¼, ¼), with Γ too for the band edges. Spin–orbit coupling and zero-point motion are left out. Charged cells have Kumagai and Oba's correction, and vertical levels that of Gake et al., both in our own code, with the film's dielectric constants from perturbation theory in r²SCAN, at Γ in one to three of its cells.", "known_error": "In our tests, mostly on vacancies, H and main-group guests in oxides and nitrides, a site's thermodynamic level in HSE06 moved by 0.05 eV in VASP at the same structures (root mean square), by 0.2 in a cell four times as large, and by 0.2 with 60% more starts, which moved a mean of six sites by 0.1. Most hardly moved, and a few by 1 eV or more. Those starts moved HSE06's vertical levels by 0.4 eV, and formation energies in both HSE06 and r²SCAN by 0.2, apart from two sites in Si₃N₄. Where we compared them, HSE06's gaps of such cells lay from about 1.5 eV under measured ones (SiO₂ and AlN) to about 1 over (Nb₂O₅), so whether a level near an edge is in a real film's gap isn't settled.", "check_against_measurements": "In HSE06, eleven vertical levels in amorphous oxides were 0.9 eV from measured absorption, photoemission and detrapping energies (root mean square), which misses our bar of 0.6, though an absorption also has the attraction that these leave out. The error in a change was 1.2 eV, against 2.1 for predicting none. HSE06's thermodynamic levels in two silicate glasses failed against redox potentials in melts: under 80% of pairs were in order, and changes were worse than predicting none. A melt compensates each charge and these cells don't, and the errors follow the defect's charge, by about 1 eV for each unit.", "definitions": "A level is the Fermi level at which two relaxed charges are equal in energy, whatever barrier lies between them. A vertical level keeps the atoms of its first charge, and has no attraction between electron and hole. Each method's edges are its own highest filled and lowest empty levels of the same cell with nothing added. They can be tail states, and they and the film's own traps can lie on the miscoordinated atoms that a fast quench leaves. U is the level at which a charge gains an electron less that at which it loses one. It is given only at sites where every carrier is on or beside the defect, and the spin on the C changes in both steps with no bond between anions made or broken, so its mean needn't be the difference of the mean levels. A carrier counts as spread if under about half of it lies in a sphere of 15 atoms' volume. So small a cell can't hold a shallow, hydrogen-like state. A state with no unpaired electron is spin-restricted. Each method has its own state of each charge, which is the lowest that it found, except that one with a spread carrier has to be 0.7 eV lower to count, and one with a carrier trapped elsewhere 0.5 eV. Charges that weren't tried can be lower, as the film itself can trap further carriers. A bond is any contact within 0.45 Å of the covalent radii's sum that no third atom bridges at over 80°. Formation energies have the Fermi level at the method's own valence edge, and exchange atoms with graphite. They leave out what the glass itself gained, where undoing the defect shows a gain. If the C held all the change, its formal valence would be the charge.", "charges_tried": ["+4", "+3", "+2", "+1", "0", "−1", "−2", "−3", "−4"], "sites": 6, "levels": [{"charges": "+4/+3", "above_valence_edge_in_hse06_ev": {"mean": 3.28, "standard_deviation": 0.37, "sites": 6}, "below_conduction_edge_in_hse06_ev": {"mean": 2.45, "standard_deviation": 0.28, "sites": 6}, "above_valence_edge_by_site_in_hse06_ev": [3.58, 3.72, 2.74, 3.1, 3.46, 3.06], "above_valence_edge_in_r2scan_ev": {"mean": 2.32, "standard_deviation": 0.34, "sites": 6}}, {"charges": "+3/+2", "above_valence_edge_in_hse06_ev": {"mean": 1.67, "standard_deviation": 0.54, "sites": 6}, "below_conduction_edge_in_hse06_ev": {"mean": 4.06, "standard_deviation": 0.57, "sites": 6}, "above_valence_edge_by_site_in_hse06_ev": [1.64, 1.47, 2.27, 2.32, 1.34, 0.95], "above_valence_edge_in_r2scan_ev": {"mean": 0.82, "standard_deviation": 0.55, "sites": 6}}, {"charges": "+2/+1", "above_valence_edge_in_hse06_ev": {"mean": 3.73, "standard_deviation": 0.3, "sites": 6}, "below_conduction_edge_in_hse06_ev": {"mean": 2.0, "standard_deviation": 0.25, "sites": 6}, "above_valence_edge_by_site_in_hse06_ev": [3.99, 3.63, 3.94, 3.19, 3.96, 3.71], "above_valence_edge_in_r2scan_ev": {"mean": 2.76, "standard_deviation": 0.3, "sites": 6}}, {"charges": "+1/0", "above_valence_edge_in_hse06_ev": {"mean": 3.56, "standard_deviation": 0.49, "sites": 6}, "below_conduction_edge_in_hse06_ev": {"mean": 2.17, "standard_deviation": 0.45, "sites": 6}, "above_valence_edge_by_site_in_hse06_ev": [3.2, 3.98, 4.11, 3.13, 3.9, 3.03], "above_valence_edge_in_r2scan_ev": {"mean": 2.69, "standard_deviation": 0.45, "sites": 6}, "notes_on_hse06": ["At 3 of the 6 sites neither charge is the lowest anywhere in the gap."]}, {"charges": "0/−1", "above_valence_edge_in_hse06_ev": {"mean": 3.68, "standard_deviation": 0.21, "sites": 6}, "below_conduction_edge_in_hse06_ev": {"mean": 2.05, "standard_deviation": 0.16, "sites": 6}, "above_valence_edge_by_site_in_hse06_ev": [3.96, 3.75, 3.54, 3.79, 3.7, 3.36], "above_valence_edge_in_r2scan_ev": {"mean": 2.73, "standard_deviation": 0.25, "sites": 6}, "notes_on_hse06": ["At 2 of the 6 sites neither charge is the lowest anywhere in the gap."]}, {"charges": "−1/−2", "above_valence_edge_in_hse06_ev": {"mean": 3.72, "standard_deviation": 0.44, "sites": 6}, "below_conduction_edge_in_hse06_ev": {"mean": 2.02, "standard_deviation": 0.38, "sites": 6}, "above_valence_edge_by_site_in_hse06_ev": [3.82, 3.94, 3.34, 3.64, 4.39, 3.16], "above_valence_edge_in_r2scan_ev": {"mean": 2.94, "standard_deviation": 0.41, "sites": 6}}, {"charges": "−2/−3", "above_valence_edge_in_hse06_ev": {"mean": 4.66, "standard_deviation": 0.43, "sites": 6}, "below_conduction_edge_in_hse06_ev": {"mean": 1.07, "standard_deviation": 0.46, "sites": 6}, "above_valence_edge_by_site_in_hse06_ev": [4.54, 4.62, 5.0, 3.88, 4.87, 5.06], "above_valence_edge_in_r2scan_ev": {"mean": 3.65, "standard_deviation": 0.4, "sites": 6}, "notes_on_hse06": ["At 1 of the 6 sites neither charge is the lowest anywhere in the gap."]}, {"charges": "−3/−4", "above_valence_edge_in_hse06_ev": {"mean": 3.7, "standard_deviation": 0.66, "sites": 6}, "below_conduction_edge_in_hse06_ev": {"mean": 2.03, "standard_deviation": 0.66, "sites": 6}, "above_valence_edge_by_site_in_hse06_ev": [3.85, 3.09, 3.95, 4.17, 4.42, 2.7], "above_valence_edge_in_r2scan_ev": {"mean": 2.92, "standard_deviation": 0.63, "sites": 6}}, {"charges": "+4/+2", "above_valence_edge_in_hse06_ev": {"mean": 2.47, "standard_deviation": 0.25, "sites": 6}, "below_conduction_edge_in_hse06_ev": {"mean": 3.26, "standard_deviation": 0.23, "sites": 6}, "above_valence_edge_by_site_in_hse06_ev": [2.61, 2.6, 2.51, 2.71, 2.4, 2.01], "above_valence_edge_in_r2scan_ev": {"mean": 1.57, "standard_deviation": 0.26, "sites": 6}}, {"charges": "+2/0", "above_valence_edge_in_hse06_ev": {"mean": 3.65, "standard_deviation": 0.34, "sites": 6}, "below_conduction_edge_in_hse06_ev": {"mean": 2.08, "standard_deviation": 0.28, "sites": 6}, "above_valence_edge_by_site_in_hse06_ev": [3.59, 3.8, 4.02, 3.16, 3.93, 3.37], "above_valence_edge_in_r2scan_ev": {"mean": 2.73, "standard_deviation": 0.33, "sites": 6}}, {"charges": "+1/−1", "above_valence_edge_in_hse06_ev": {"mean": 3.62, "standard_deviation": 0.26, "sites": 6}, "below_conduction_edge_in_hse06_ev": {"mean": 2.11, "standard_deviation": 0.2, "sites": 6}, "above_valence_edge_by_site_in_hse06_ev": [3.58, 3.87, 3.82, 3.46, 3.8, 3.19], "above_valence_edge_in_r2scan_ev": {"mean": 2.71, "standard_deviation": 0.25, "sites": 6}, "notes_on_hse06": ["At 4 of the 6 sites neither charge is the lowest anywhere in the gap."]}, {"charges": "0/−2", "above_valence_edge_in_hse06_ev": {"mean": 3.7, "standard_deviation": 0.3, "sites": 6}, "below_conduction_edge_in_hse06_ev": {"mean": 2.03, "standard_deviation": 0.24, "sites": 6}, "above_valence_edge_by_site_in_hse06_ev": [3.89, 3.84, 3.44, 3.72, 4.05, 3.26], "above_valence_edge_in_r2scan_ev": {"mean": 2.84, "standard_deviation": 0.3, "sites": 6}, "notes_on_hse06": ["At 1 of the 6 sites neither charge is the lowest anywhere in the gap."]}, {"charges": "−2/−4", "above_valence_edge_in_hse06_ev": {"mean": 4.18, "standard_deviation": 0.32, "sites": 6}, "below_conduction_edge_in_hse06_ev": {"mean": 1.55, "standard_deviation": 0.34, "sites": 6}, "above_valence_edge_by_site_in_hse06_ev": [4.19, 3.86, 4.47, 4.03, 4.65, 3.88], "above_valence_edge_in_r2scan_ev": {"mean": 3.29, "standard_deviation": 0.29, "sites": 6}}, {"charges": "+2/−1", "above_valence_edge_in_hse06_ev": {"mean": 3.66, "standard_deviation": 0.23, "sites": 6}, "below_conduction_edge_in_hse06_ev": {"mean": 2.07, "standard_deviation": 0.16, "sites": 6}, "above_valence_edge_by_site_in_hse06_ev": [3.72, 3.79, 3.86, 3.37, 3.85, 3.37], "above_valence_edge_in_r2scan_ev": {"mean": 2.73, "standard_deviation": 0.23, "sites": 6}}, {"charges": "−1/−4", "above_valence_edge_in_hse06_ev": {"mean": 4.02, "standard_deviation": 0.31, "sites": 6}, "below_conduction_edge_in_hse06_ev": {"mean": 1.71, "standard_deviation": 0.3, "sites": 6}, "above_valence_edge_by_site_in_hse06_ev": [4.07, 3.88, 4.1, 3.9, 4.56, 3.64], "above_valence_edge_in_r2scan_ev": {"mean": 3.17, "standard_deviation": 0.28, "sites": 6}}, {"charges": "+2/−2", "above_valence_edge_in_hse06_ev": {"mean": 3.67, "standard_deviation": 0.25, "sites": 6}, "below_conduction_edge_in_hse06_ev": {"mean": 2.06, "standard_deviation": 0.17, "sites": 6}, "above_valence_edge_by_site_in_hse06_ev": [3.74, 3.82, 3.73, 3.44, 3.99, 3.31], "above_valence_edge_in_r2scan_ev": {"mean": 2.78, "standard_deviation": 0.24, "sites": 6}}], "vertical_levels": [{"from_charge": "+4", "to_charge": "+3", "above_valence_edge_in_hse06_ev": {"mean": 4.85, "sites": 1}, "below_conduction_edge_in_hse06_ev": {"mean": 0.69, "sites": 1}, "above_valence_edge_by_site_in_hse06_ev": [null, null, null, 4.85, null, null], "notes_on_hse06": ["At 5 of the 6 sites there is no value, as a carrier lay away from the defect, the orbital nearest the gap wasn't the defect's, the changed state wasn't found on it, or a calculation failed. The mean leaves such sites out."]}, {"from_charge": "+3", "to_charge": "+4", "above_valence_edge_in_hse06_ev": {"mean": 0.38, "standard_deviation": 0.78, "sites": 6}, "below_conduction_edge_in_hse06_ev": {"mean": 5.35, "standard_deviation": 0.77, "sites": 6}, "above_valence_edge_by_site_in_hse06_ev": [0.9, 1.09, 0.19, 0.79, -1.06, 0.35], "notes_on_hse06": ["At 1 of the 6 sites it lies within the valence band."]}, {"from_charge": "+3", "to_charge": "+2", "above_valence_edge_in_hse06_ev": {"mean": 4.66, "standard_deviation": 0.61, "sites": 6}, "below_conduction_edge_in_hse06_ev": {"mean": 1.07, "standard_deviation": 0.62, "sites": 6}, "above_valence_edge_by_site_in_hse06_ev": [4.47, 5.56, 4.62, 4.97, 3.72, 4.61]}, {"from_charge": "+2", "to_charge": "+3", "above_valence_edge_in_hse06_ev": {"mean": -0.28, "standard_deviation": 0.34, "sites": 3}, "below_conduction_edge_in_hse06_ev": {"mean": 6.1, "standard_deviation": 0.38, "sites": 3}, "above_valence_edge_by_site_in_hse06_ev": [-0.31, null, 0.07, null, -0.62, null], "notes_on_hse06": ["At 2 of the 6 sites it lies within the valence band.", "At 3 of the 6 sites there is no value, as a carrier lay away from the defect, the orbital nearest the gap wasn't the defect's, the changed state wasn't found on it, or a calculation failed. The mean leaves such sites out."]}, {"from_charge": "+2", "to_charge": "+1", "above_valence_edge_in_hse06_ev": {"mean": 5.43, "standard_deviation": 0.17, "sites": 5}, "below_conduction_edge_in_hse06_ev": {"mean": 0.3, "standard_deviation": 0.16, "sites": 5}, "above_valence_edge_by_site_in_hse06_ev": [5.71, 5.32, null, 5.36, 5.42, 5.32], "notes_on_hse06": ["At 1 of the 6 sites there is no value, as a carrier lay away from the defect, the orbital nearest the gap wasn't the defect's, the changed state wasn't found on it, or a calculation failed. The mean leaves such sites out."]}, {"from_charge": "+1", "to_charge": "+2", "above_valence_edge_in_hse06_ev": {"mean": 1.67, "standard_deviation": 0.25, "sites": 6}, "below_conduction_edge_in_hse06_ev": {"mean": 4.06, "standard_deviation": 0.37, "sites": 6}, "above_valence_edge_by_site_in_hse06_ev": [1.49, 1.49, 1.71, 1.41, 1.94, 2.0]}, {"from_charge": "+1", "to_charge": "0", "above_valence_edge_in_hse06_ev": {"mean": 5.4, "standard_deviation": 0.27, "sites": 6}, "below_conduction_edge_in_hse06_ev": {"mean": 0.33, "standard_deviation": 0.32, "sites": 6}, "above_valence_edge_by_site_in_hse06_ev": [5.35, 5.7, 5.33, 5.09, 5.18, 5.76], "notes_on_hse06": ["At 1 of the 6 sites it lies within the conduction band."]}, {"from_charge": "0", "to_charge": "+1", "above_valence_edge_in_hse06_ev": {"mean": 1.43, "standard_deviation": 0.26, "sites": 6}, "below_conduction_edge_in_hse06_ev": {"mean": 4.3, "standard_deviation": 0.3, "sites": 6}, "above_valence_edge_by_site_in_hse06_ev": [1.21, 1.78, 1.72, 1.28, 1.18, 1.38]}, {"from_charge": "0", "to_charge": "−1", "above_valence_edge_in_hse06_ev": {"mean": 5.25, "standard_deviation": 0.38, "sites": 2}, "below_conduction_edge_in_hse06_ev": {"mean": 0.61, "standard_deviation": 0.21, "sites": 2}, "above_valence_edge_by_site_in_hse06_ev": [5.52, null, null, null, 4.99, null], "notes_on_hse06": ["At 4 of the 6 sites there is no value, as a carrier lay away from the defect, the orbital nearest the gap wasn't the defect's, the changed state wasn't found on it, or a calculation failed. The mean leaves such sites out."]}, {"from_charge": "−1", "to_charge": "0", "above_valence_edge_in_hse06_ev": {"mean": 1.76, "standard_deviation": 0.49, "sites": 6}, "below_conduction_edge_in_hse06_ev": {"mean": 3.97, "standard_deviation": 0.42, "sites": 6}, "above_valence_edge_by_site_in_hse06_ev": [2.13, 1.92, 1.18, 1.82, 2.36, 1.16]}, {"from_charge": "−1", "to_charge": "−2", "above_valence_edge_in_hse06_ev": {"mean": 5.21, "standard_deviation": 0.64, "sites": 6}, "below_conduction_edge_in_hse06_ev": {"mean": 0.52, "standard_deviation": 0.51, "sites": 6}, "above_valence_edge_by_site_in_hse06_ev": [5.71, 5.78, 4.74, 4.78, 5.85, 4.38], "notes_on_hse06": ["At 1 of the 6 sites it lies within the conduction band."]}, {"from_charge": "−2", "to_charge": "−1", "above_valence_edge_in_hse06_ev": {"mean": 2.08, "standard_deviation": 0.35, "sites": 6}, "below_conduction_edge_in_hse06_ev": {"mean": 3.65, "standard_deviation": 0.43, "sites": 6}, "above_valence_edge_by_site_in_hse06_ev": [1.79, 2.11, 1.81, 2.46, 2.54, 1.78]}, {"from_charge": "−2", "to_charge": "−3", "above_valence_edge_in_hse06_ev": {"mean": 6.52, "sites": 1}, "below_conduction_edge_in_hse06_ev": {"mean": -1.01, "sites": 1}, "above_valence_edge_by_site_in_hse06_ev": [null, null, null, null, null, 6.52], "notes_on_hse06": ["At 5 of the 6 sites there is no value, as a carrier lay away from the defect, the orbital nearest the gap wasn't the defect's, the changed state wasn't found on it, or a calculation failed. The mean leaves such sites out.", "At 1 of the 6 sites it lies within the conduction band."]}, {"from_charge": "−3", "to_charge": "−2", "above_valence_edge_in_hse06_ev": {"mean": 1.78, "standard_deviation": 0.57, "sites": 6}, "below_conduction_edge_in_hse06_ev": {"mean": 3.95, "standard_deviation": 0.63, "sites": 6}, "above_valence_edge_by_site_in_hse06_ev": [2.16, 0.72, 1.68, 1.9, 2.35, 1.85]}, {"from_charge": "−3", "to_charge": "−4", "above_valence_edge_in_hse06_ev": {"mean": 5.31, "standard_deviation": 0.48, "sites": 6}, "below_conduction_edge_in_hse06_ev": {"mean": 0.42, "standard_deviation": 0.55, "sites": 6}, "above_valence_edge_by_site_in_hse06_ev": [5.5, 4.43, 5.38, 5.52, 5.82, 5.23], "notes_on_hse06": ["At 1 of the 6 sites it lies within the conduction band."]}, {"from_charge": "−4", "to_charge": "−3", "above_valence_edge_in_hse06_ev": {"mean": 2.27, "standard_deviation": 0.68, "sites": 6}, "below_conduction_edge_in_hse06_ev": {"mean": 3.46, "standard_deviation": 0.65, "sites": 6}, "above_valence_edge_by_site_in_hse06_ev": [2.37, 1.88, 2.64, 2.54, 3.07, 1.14]}], "u_by_charge_in_hse06_ev": {"+3": {"mean": -1.61, "standard_deviation": 0.78, "sites": 6}, "+2": {"mean": 2.07, "standard_deviation": 0.7, "sites": 6}, "+1": {"mean": -0.18, "standard_deviation": 0.46, "sites": 6}, "0": {"mean": 0.13, "standard_deviation": 0.54, "sites": 6}, "−1": {"mean": 0.03, "standard_deviation": 0.36, "sites": 6}, "−2": {"mean": 0.95, "standard_deviation": 0.67, "sites": 6}, "−3": {"mean": -0.97, "standard_deviation": 0.91, "sites": 6}}, "states_in_hse06": [{"charge": "+4", "sites_where_it_is_the_lowest_of_the_charges_tried_somewhere_in_the_gap": 6, "sites_by_unpaired_electrons": {"0": 6}, "bonds_of_the_added_C": {"O": {"mean_number": 3.0, "mean_length_angstrom": 1.28}}, "formation_energy_in_r2scan_ev": {"mean": -3.82, "standard_deviation": 0.7, "sites": 6}}, {"charge": "+3", "sites_by_where_its_carriers_lie": {"on or beside the defect": 6}, "sites_where_it_is_the_lowest_of_the_charges_tried_somewhere_in_the_gap": 0, "sites_by_unpaired_electrons": {"1": 6}, "sites_by_element_with_most_spin": {"C": 6}, "spin_on_the_added_C_where_the_state_has_unpaired_electrons": {"mean": 0.57, "standard_deviation": 0.06, "sites": 6}, "bonds_of_the_added_C": {"O": {"mean_number": 2.8, "mean_length_angstrom": 1.34}, "Hf": {"mean_number": 0.2, "mean_length_angstrom": 2.53}}, "formation_energy_in_r2scan_ev": {"mean": -1.5, "standard_deviation": 0.61, "sites": 6}}, {"charge": "+2", "sites_by_where_its_carriers_lie": {"on or beside the defect": 6}, "sites_where_it_is_the_lowest_of_the_charges_tried_somewhere_in_the_gap": 6, "sites_by_unpaired_electrons": {"0": 6}, "bonds_of_the_added_C": {"O": {"mean_number": 2.2, "mean_length_angstrom": 1.32}, "Al": {"mean_number": 0.7, "mean_length_angstrom": 2.09}, "Hf": {"mean_number": 0.3, "mean_length_angstrom": 2.35}}, "formation_energy_in_r2scan_ev": {"mean": -0.68, "standard_deviation": 0.47, "sites": 6}}, {"charge": "+1", "sites_by_where_its_carriers_lie": {"on or beside the defect": 6}, "sites_where_it_is_the_lowest_of_the_charges_tried_somewhere_in_the_gap": 1, "sites_by_unpaired_electrons": {"1": 6}, "sites_by_element_with_most_spin": {"C": 6}, "spin_on_the_added_C_where_the_state_has_unpaired_electrons": {"mean": 0.59, "standard_deviation": 0.06, "sites": 6}, "bonds_of_the_added_C": {"O": {"mean_number": 2.0, "mean_length_angstrom": 1.38}, "Hf": {"mean_number": 0.8, "mean_length_angstrom": 2.48}, "Al": {"mean_number": 0.7, "mean_length_angstrom": 2.11}}, "formation_energy_in_r2scan_ev": {"mean": 2.08, "standard_deviation": 0.34, "sites": 6}}, {"charge": "0", "sites_by_where_its_carriers_lie": {"on or beside the defect": 6}, "sites_where_it_is_the_lowest_of_the_charges_tried_somewhere_in_the_gap": 2, "sites_by_unpaired_electrons": {"0": 6}, "bonds_of_the_added_C": {"O": {"mean_number": 1.7, "mean_length_angstrom": 1.46}, "Al": {"mean_number": 1.0, "mean_length_angstrom": 2.04}, "Hf": {"mean_number": 1.0, "mean_length_angstrom": 2.49}}, "formation_energy_in_r2scan_ev": {"mean": 4.77, "standard_deviation": 0.4, "sites": 6}}, {"charge": "−1", "sites_by_where_its_carriers_lie": {"on or beside the defect": 6}, "sites_where_it_is_the_lowest_of_the_charges_tried_somewhere_in_the_gap": 2, "sites_by_unpaired_electrons": {"1": 6}, "sites_by_element_with_most_spin": {"C": 6}, "spin_on_the_added_C_where_the_state_has_unpaired_electrons": {"mean": 0.62, "standard_deviation": 0.04, "sites": 6}, "bonds_of_the_added_C": {"Hf": {"mean_number": 2.0, "mean_length_angstrom": 2.34}, "O": {"mean_number": 1.0, "mean_length_angstrom": 1.38}, "Al": {"mean_number": 1.0, "mean_length_angstrom": 2.02}}, "formation_energy_in_r2scan_ev": {"mean": 7.5, "standard_deviation": 0.4, "sites": 6}}, {"charge": "−2", "sites_by_where_its_carriers_lie": {"on or beside the defect": 6}, "sites_where_it_is_the_lowest_of_the_charges_tried_somewhere_in_the_gap": 5, "sites_by_unpaired_electrons": {"0": 6}, "bonds_of_the_added_C": {"Al": {"mean_number": 1.7, "mean_length_angstrom": 2.04}, "Hf": {"mean_number": 1.7, "mean_length_angstrom": 2.27}, "O": {"mean_number": 1.0, "mean_length_angstrom": 1.51}}, "formation_energy_in_r2scan_ev": {"mean": 10.44, "standard_deviation": 0.6, "sites": 6}}, {"charge": "−3", "sites_by_where_its_carriers_lie": {"on or beside the defect": 6}, "sites_where_it_is_the_lowest_of_the_charges_tried_somewhere_in_the_gap": 1, "sites_by_unpaired_electrons": {"1": 6}, "sites_by_element_with_most_spin": {"C": 6}, "spin_on_the_added_C_where_the_state_has_unpaired_electrons": {"mean": 0.68, "standard_deviation": 0.04, "sites": 6}, "bonds_of_the_added_C": {"Al": {"mean_number": 2.2, "mean_length_angstrom": 1.99}, "Hf": {"mean_number": 2.0, "mean_length_angstrom": 2.33}}, "formation_energy_in_r2scan_ev": {"mean": 14.09, "standard_deviation": 0.73, "sites": 6}}, {"charge": "−4", "sites_by_where_its_carriers_lie": {"on or beside the defect": 6}, "sites_where_it_is_the_lowest_of_the_charges_tried_somewhere_in_the_gap": 6, "sites_by_unpaired_electrons": {"0": 6}, "bonds_of_the_added_C": {"Al": {"mean_number": 2.5, "mean_length_angstrom": 1.96}, "Hf": {"mean_number": 1.8, "mean_length_angstrom": 2.21}}, "formation_energy_in_r2scan_ev": {"mean": 17.01, "standard_deviation": 1.12, "sites": 6}}], "film": {"cells": 6, "atoms_in_a_cell": {"Al": 28, "Hf": 14, "O": 70}, "atoms_of_all_its_cells_by_number_of_bonds_in_r2scan": {"Al": {"4": 67, "5": 84, "6": 17}, "Hf": {"5": 4, "6": 35, "7": 39, "8": 6}, "O": {"2": 12, "3": 315, "4": 93}}, "density_in_r2scan_rvv10_g_per_cm3": 5.79, "static_dielectric_constant_in_r2scan": 13.41, "electronic_dielectric_constant_in_r2scan": 3.41, "gap_in_hse06_ev": 5.73, "gap_in_r2scan_ev": 4.59, "cells_found_to_trap_one_hole_stably_with_nothing_added_in_hse06": "6 of 6", "level_of_that_hole_above_valence_edge_in_hse06_ev": {"mean": 0.83, "standard_deviation": 0.22, "sites": 6}, "cells_found_to_trap_one_electron_stably_with_nothing_added_in_hse06": "6 of 6", "level_of_that_electron_above_valence_edge_in_hse06_ev": {"mean": 5.22, "standard_deviation": 0.3, "sites": 6}}, "run_times": ["a batch of r²SCAN relaxations in our DFT code, 422 runs (112 to 113 atoms): 14 to 1,969 s each on 16 vCPUs (AMD EPYC, Intel Xeon).", "a batch of r²SCAN single points in our DFT code, 6 runs (112 atoms): 10 to 14 s each on 16 vCPUs (AMD EPYC).", "a batch of HSE06 relaxations in our DFT code, 73 runs (112 to 113 atoms): 62 to 812 s each on 16 vCPUs (AMD EPYC).", "a batch of HSE06 single points in our DFT code, 12 runs (112 to 113 atoms): 27 to 2,666 s each on 16 vCPUs (AMD EPYC)."]}